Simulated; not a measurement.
{"material": "amorphous Ga₂O₃ on monolayer WSe₂", "family": "amorphous insulators on monolayer channels", "design": {"channel": "WSe2", "host": "Ga", "guest": null, "share": 0.5, "nitrogen": 0}, "what": "one periodic stack of amorphous Ga₂O₃ and monolayer WSe₂, with two interfaces", "formula": "Ga58W12H8O91Se24", "method": "A stack is periodic, with one perfect trigonal prismatic sheet of 12 formula units between the two faces of a film of the insulator. The film was melted and quenched alone by the learned potential PET-MAD, with every mass set to 25 u, and four hydrogens on each face, which extra anions balance (two H₂O in an oxide). Restraints kept it within 21 Å, the anions apart, and each hydrogen on an anion near its face. That potential, with D3's dispersion, laid the sheet on the film and set the stack's height. Then r²SCAN+rVV10 relaxed its atoms for up to about eight steps at Γ, and r²SCAN at one other k-point lined up the sheet and the film's middle by the potentials at their atoms. The insulator's edges are medians over 6 cells of the glass alone, which PET-MAD quenched and r²SCAN relaxed. They are from PBE0 with 1/ε∞ of exact exchange, in one snapshot of PET-MAD's zero-point and 300 K vibrations. The sheet is cut from the 2H crystal, as r²SCAN+rVV10 relaxes that. Its edges are the free sheet's in HSE06, each moved as spin–orbit coupling moves r²SCAN's. The code is our DFT code, but for the crystal, the spin–orbit shifts and the glass's ε∞, which are VASP's.", "check_against_measurements": {"summary": "This method failed its check, against 20 barriers for holes by photoemission on MoS₂ and WS₂ of one or more layers. A change of insulator was 1.31 eV off (root mean square), where 0.5 was allowed and predicting no change gives 1.28. The values were 1.0 eV off, and the worst, one each of TiO₂ and ZnO, 2.5 eV. Three changes of channel on silica were 0.95 eV off, against 0.57. Six conduction edges by internal photoemission were from 0.4 eV too low to 1.4 eV too high. These figures are from before hydrogen was tethered to the anions in the melt. The channel's gap, which the barrier for electrons subtracts, is unchecked, as are the density, the permittivity and the bonds.", "properties": {}}, "caveats": ["The barriers rest on the dipoles of the film's faces, which the potential and the assumed amount of hydrogen set, and the standard errors leave that out. The potential feels no long-range field, and nothing keeps a film unpolarised. So a stack's barriers are for the film's middle, between faces whose own can differ by 2 eV. An insulator that is grown on a sheet may meet it quite differently, and its screening of the sheet's gap isn't included.", "A stack has a gap if r²SCAN gives it over 0.3 eV at its one k-point. The others are averaged in, and the mean is unsound if they are the majority.", "By our own rule, a cell is partly crystallised if its cations' strongest Bragg peak is over half a perfect crystal's. Glassy ones have 0.15 to 0.4 of it, and some lie between.", "The hybrid's gaps of these glasses can miss those of real films by about 2 eV either way. Silica's is 9.9 eV against a measured 8.9 (Afanas'ev and Stesmans, 2000).", "The quick quench leaves defects in some films, such as molecules of water, or silicon with under four anions."], "this_stack": {"electron_barrier_ev": -0.386, "hole_barrier_ev": 3.309, "r2scan_gap_at_one_k_point_ev": 1.586}, "mean_of_all_stacks": {"electron_barrier_ev": -0.771, "hole_barrier_ev": 3.694, "percent_with_a_gap": 100.0}, "partly_crystallised": false, "strongest_bragg_peak_of_the_cations": 0.258, "closest_pair_across_without_hydrogen": {"atoms": "Se–Ga", "angstrom": 2.72}, "hydrogens_on_no_anion": 0, "oxygens_with_two_or_more_hydrogens": 1, "quench_ps": 14.7, "structure_from_learned_potential": {"lattice_angstrom": [[11.424, 0.0, 0.0], [-5.712, 9.894, 0.0], [0.0, 0.0, 24.51]], "sites_fractional": [["W", 0.1957, 0.6545, 0.0617], ["Se", 0.8622, 0.3223, 0.9941], ["Se", 0.8624, 0.321, 0.1298], ["W", 0.3664, 0.9881, 0.0596], ["Se", 0.0278, 0.6539, 0.9945], ["Se", 0.0298, 0.6553, 0.1303], ["W", 0.196, 0.1563, 0.0612], ["Se", 0.8612, 0.8222, 0.9965], ["Se", 0.8638, 0.8224, 0.1303], ["W", 0.3615, 0.4893, 0.0615], ["Se", 0.0276, 0.1539, 0.9938], ["Se", 0.0305, 0.1557, 0.1297], ["W", 0.529, 0.8214, 0.0617], ["Se", 0.1949, 0.4878, 0.9934], ["Se", 0.1949, 0.488, 0.1296], ["W", 0.5277, 0.3209, 0.0625], ["Se", 0.1953, 0.9875, 0.9934], ["Se", 0.2021, 0.9893, 0.1265], ["W", 0.6943, 0.6543, 0.063], ["Se", 0.3629, 0.3226, 0.9935], ["Se", 0.3602, 0.3228, 0.1292], ["W", 0.8624, 0.9898, 0.0629], ["Se", 0.5304, 0.6551, 0.9939], ["Se", 0.5274, 0.655, 0.1301], ["W", 0.6958, 0.1546, 0.0616], ["Se", 0.3628, 0.8189, 0.9927], ["Se", 0.3623, 0.8222, 0.129], ["W", 0.8619, 0.4881, 0.0626], ["Se", 0.5319, 0.1581, 0.993], ["Se", 0.5285, 0.1533, 0.1291], ["W", 0.0296, 0.8207, 0.0623], ["Se", 0.6938, 0.4869, 0.996], ["Se", 0.6946, 0.4877, 0.1308], ["W", 0.029, 0.3214, 0.0617], ["Se", 0.6966, 0.9881, 0.9939], ["Se", 0.6947, 0.9883, 0.1302], ["O", 0.7239, 0.9639, 0.4764], ["Ga", 0.2969, 0.1254, 0.6042], ["O", 0.6496, 0.2477, 0.7407], ["O", 0.6453, 0.8366, 0.5917], ["Ga", 0.8971, 0.5442, 0.5201], ["O", 0.6578, 0.4311, 0.8283], ["O", 0.2619, 0.8864, 0.2701], ["O", 0.1665, 0.9504, 0.7702], ["O", 0.0885, 0.2279, 0.678], ["Ga", 0.7311, 0.9965, 0.3112], ["Ga", 0.3344, 0.0684, 0.4884], ["O", 0.1771, 0.4282, 0.5676], ["Ga", 0.7586, 0.3963, 0.6957], ["O", 0.8171, 0.7348, 0.4014], ["Ga", 0.0678, 0.2505, 0.6033], ["Ga", 0.2958, 0.1391, 0.3692], ["Ga", 0.2441, 0.0276, 0.2438], ["O", 0.6648, 0.4864, 0.7119], ["Ga", 0.5545, 0.7758, 0.7737], ["Ga", 0.3218, 0.5909, 0.3087], ["O", 0.3954, 0.3171, 0.3422], ["O", 0.2261, 0.2383, 0.5838], ["Ga", 0.5767, 0.1482, 0.3858], ["Ga", 0.7582, 0.7478, 0.3281], ["O", 0.4214, 0.2358, 0.6649], ["O", 0.9005, 0.1103, 0.2875], ["O", 0.3655, 0.6543, 0.768], ["O", 0.6413, 0.5743, 0.3111], ["O", 0.9293, 0.4711, 0.7222], ["O", 0.7211, 0.1986, 0.5336], ["O", 0.204, 0.7015, 0.5919], ["O", 0.6608, 0.3375, 0.3629], ["O", 0.9293, 0.861, 0.3044], ["O", 0.7186, 0.7424, 0.5028], ["O", 0.7904, 0.7272, 0.7912], ["Ga", 0.602, 0.2613, 0.5173], ["O", 0.2503, 0.1397, 0.4405], ["O", 0.1942, 0.7564, 0.7137], ["O", 0.4386, 0.2097, 0.8305], ["Ga", 0.8291, 0.3729, 0.3887], ["O", 0.9513, 0.3353, 0.6315], ["O", 0.1626, 0.0141, 0.6629], ["O", 0.4854, 0.7099, 0.4611], ["O", 0.941, 0.873, 0.5847], ["Ga", 0.0279, 0.0479, 0.2805], ["O", 0.6055, 0.7044, 0.719], ["O", 0.1618, 0.5118, 0.6733], ["O", 0.9828, 0.6448, 0.2907], ["Ga", 0.6216, 0.2498, 0.8134], ["O", 0.8529, 0.9618, 0.677], ["O", 0.4641, 0.8668, 0.5443], ["O", 0.6847, 0.8384, 0.2679], ["Ga", 0.4922, 0.914, 0.6167], ["O", 0.1182, 0.3746, 0.7772], ["O", 0.68, 0.2865, 0.6362], ["O", 0.751, 0.1963, 0.4154], ["Ga", 0.566, 0.6922, 0.6433], ["Ga", 0.4048, 0.5223, 0.4421], ["Ga", 0.2511, 0.937, 0.6985], ["Ga", 0.0354, 0.9055, 0.5195], ["Ga", 0.4844, 0.4083, 0.6871], ["Ga", 0.8298, 0.941, 0.6016], ["O", 0.8948, 0.1167, 0.5788], ["O", 0.4373, 0.193, 0.5492], ["O", 0.4633, 0.5167, 0.5247], ["Ga", 0.0236, 0.3534, 0.7076], ["O", 0.2118, 0.6466, 0.3526], ["O", 0.2106, 0.6301, 0.4716], ["Ga", 0.7819, 0.2108, 0.6044], ["O", 0.2045, 0.997, 0.5463], ["O", 0.8268, 0.6399, 0.9051], ["O", 0.4134, 0.5111, 0.2619], ["O", 0.2778, 0.8835, 0.4732], ["O", 0.9194, 0.577, 0.5985], ["Ga", 0.9489, 0.6976, 0.4212], ["Ga", 0.0605, 0.5495, 0.3095], ["O", 0.945, 0.3759, 0.3376], ["Ga", 0.6311, 0.5575, 0.4978], ["Ga", 0.6889, 0.0218, 0.8319], ["O", 0.1725, 0.0319, 0.317], ["Ga", 0.0415, 0.0526, 0.6995], ["O", 0.6621, 0.0551, 0.6484], ["O", 0.6522, 0.8369, 0.839], ["O", 0.9859, 0.4525, 0.5312], ["O", 0.9909, 0.6656, 0.8094], ["Ga", 0.0078, 0.1925, 0.8034], ["Ga", 0.3385, 0.4217, 0.5751], ["O", 0.4259, 0.5991, 0.3685], ["O", 0.9708, 0.7267, 0.4967], ["Ga", 0.2768, 0.7669, 0.5263], ["Ga", 0.2996, 0.4737, 0.7856], ["Ga", 0.5915, 0.8164, 0.5176], ["Ga", 0.4139, 0.9233, 0.3138], ["Ga", 0.3344, 0.0424, 0.8025], ["Ga", 0.1186, 0.4389, 0.4915], ["O", 0.7024, 0.8683, 0.3709], ["O", 0.1497, 0.2394, 0.2642], ["O", 0.6278, 0.9609, 0.7585], ["O", 0.5478, 0.4869, 0.4308], ["Ga", 0.895, 0.7126, 0.6207], ["Ga", 0.8084, 0.6034, 0.8339], ["Ga", 0.0167, 0.6524, 0.7346], ["O", 0.8642, 0.0756, 0.8499], ["O", 0.9811, 0.0301, 0.7706], ["O", 0.6318, 0.131, 0.857], ["Ga", 0.2424, 0.7585, 0.4135], ["O", 0.3639, 0.4402, 0.8539], ["O", 0.5113, 0.162, 0.4552], ["O", 0.705, 0.4522, 0.5177], ["Ga", 0.0751, 0.8219, 0.3122], ["O", 0.7223, 0.6743, 0.6376], ["Ga", 0.2921, 0.6718, 0.6978], ["Ga", 0.5182, 0.7786, 0.3918], ["O", 0.4488, 0.7661, 0.6605], ["Ga", 0.5255, 0.1507, 0.6817], ["O", 0.4132, 0.0782, 0.3499], ["O", 0.4113, 0.413, 0.7547], ["Ga", 0.8073, 0.1499, 0.4798], ["O", 0.4376, 0.5045, 0.6393], ["O", 0.4246, 0.7699, 0.2801], ["O", 0.9776, 0.8955, 0.8712], ["O", 0.9357, 0.7334, 0.6966], ["O", 0.3902, 0.2098, 0.2405], ["Ga", 0.7641, 0.0475, 0.7082], ["O", 0.1087, 0.8025, 0.3866], ["O", 0.992, 0.2463, 0.4755], ["O", 0.0826, 0.1956, 0.3684], ["O", 0.4248, 0.8684, 0.3864], ["O", 0.3937, 0.9982, 0.6383], ["O", 0.4121, 0.0271, 0.7401], ["Ga", 0.7537, 0.6789, 0.7166], ["Ga", 0.0739, 0.5229, 0.6023], ["O", 0.2332, 0.3897, 0.455], ["Ga", 0.0464, 0.2878, 0.3149], ["O", 0.2574, 0.913, 0.8605], ["O", 0.8814, 0.2024, 0.7449], ["Ga", 0.3282, 0.3273, 0.2742], ["O", 0.0831, 0.9947, 0.2175], ["O", 0.9851, 0.9885, 0.4667], ["O", 0.8995, 0.5195, 0.4337], ["Ga", 0.5767, 0.4407, 0.362], ["Ga", 0.1078, 0.1902, 0.4411], ["O", 0.147, 0.2263, 0.8553], ["Ga", 0.0777, 0.8484, 0.8305], ["Ga", 0.475, 0.3844, 0.8202], ["O", 0.6059, 0.0483, 0.3172], ["Ga", 0.8073, 0.8682, 0.4448], ["Ga", 0.8525, 0.9044, 0.8261], ["O", 0.1538, 0.4669, 0.2796], ["H", 0.5108, 0.7873, 0.2646], ["H", 0.5072, 0.5477, 0.2777], ["H", 0.7327, 0.8557, 0.2337], ["H", 0.4617, 0.2169, 0.2641], ["H", 0.2731, 0.3478, 0.8632], ["H", 0.2741, 0.9448, 0.8979], ["H", 0.1136, 0.1501, 0.8797], ["H", 0.8827, 0.7385, 0.9058]]}, "structure_after_r2scan": {"lattice_angstrom": [[11.424, 0.0, 0.0], [-5.712, 9.894, 0.0], [0.0, 0.0, 24.51]], "sites_fractional": [["W", 0.2452, 0.6596, 0.0657], ["Se", 0.9116, 0.3268, 0.9977], ["Se", 0.9139, 0.3256, 0.1343], ["W", 0.4169, 0.9928, 0.0653], ["Se", 0.0772, 0.6585, 0.9979], ["Se", 0.0797, 0.6587, 0.1352], ["W", 0.2457, 0.1614, 0.0654], ["Se", 0.9126, 0.8258, 0.9998], ["Se", 0.9103, 0.8239, 0.1343], ["W", 0.4125, 0.4949, 0.0647], ["Se", 0.0786, 0.1588, 0.9973], ["Se", 0.0797, 0.1613, 0.1335], ["W", 0.5791, 0.825, 0.0654], ["Se", 0.2453, 0.4939, 0.9967], ["Se", 0.2457, 0.4928, 0.1336], ["W", 0.5783, 0.3244, 0.0669], ["Se", 0.2463, 0.9918, 0.9986], ["Se", 0.2506, 0.9943, 0.1315], ["W", 0.7443, 0.6572, 0.0661], ["Se", 0.4139, 0.3271, 0.9973], ["Se", 0.4111, 0.3297, 0.1328], ["W", 0.9137, 0.9932, 0.0663], ["Se", 0.581, 0.6599, 0.9968], ["Se", 0.5781, 0.6587, 0.1339], ["W", 0.746, 0.1598, 0.0661], ["Se", 0.413, 0.825, 0.997], ["Se", 0.4133, 0.8253, 0.1339], ["W", 0.9124, 0.4924, 0.0668], ["Se", 0.5809, 0.1607, 0.9975], ["Se", 0.5799, 0.1585, 0.1348], ["W", 0.078, 0.8238, 0.0669], ["Se", 0.744, 0.489, 0.9992], ["Se", 0.745, 0.4917, 0.1352], ["W", 0.0794, 0.3266, 0.065], ["Se", 0.7465, 0.993, 0.9978], ["Se", 0.7458, 0.9921, 0.1339], ["O", 0.7157, 0.9642, 0.4757], ["Ga", 0.286, 0.1249, 0.6029], ["O", 0.6353, 0.2476, 0.7402], ["O", 0.6338, 0.8346, 0.59], ["Ga", 0.8873, 0.544, 0.5183], ["O", 0.6433, 0.4332, 0.8266], ["O", 0.2563, 0.8822, 0.2704], ["O", 0.1501, 0.949, 0.7687], ["O", 0.0749, 0.2266, 0.6761], ["Ga", 0.7255, 0.9964, 0.3109], ["Ga", 0.325, 0.0668, 0.4875], ["O", 0.1662, 0.4271, 0.5666], ["Ga", 0.7453, 0.3954, 0.6956], ["O", 0.8096, 0.7351, 0.4], ["Ga", 0.0562, 0.2491, 0.6014], ["Ga", 0.2861, 0.1373, 0.3681], ["Ga", 0.2432, 0.0241, 0.2414], ["O", 0.6522, 0.4868, 0.7099], ["Ga", 0.539, 0.7735, 0.7718], ["Ga", 0.3133, 0.5869, 0.3075], ["O", 0.3875, 0.3161, 0.3421], ["O", 0.215, 0.237, 0.5823], ["Ga", 0.5689, 0.1478, 0.3853], ["Ga", 0.751, 0.7477, 0.3265], ["O", 0.4097, 0.2357, 0.6632], ["O", 0.8959, 0.1079, 0.2875], ["O", 0.3507, 0.6525, 0.7658], ["O", 0.6337, 0.5735, 0.311], ["O", 0.9174, 0.4708, 0.721], ["O", 0.7117, 0.1993, 0.5326], ["O", 0.1942, 0.7007, 0.5904], ["O", 0.6529, 0.3365, 0.3622], ["O", 0.922, 0.8594, 0.3028], ["O", 0.7093, 0.7422, 0.5013], ["O", 0.7765, 0.7297, 0.7893], ["Ga", 0.592, 0.2612, 0.5164], ["O", 0.2413, 0.1377, 0.4398], ["O", 0.1808, 0.7547, 0.7128], ["O", 0.4215, 0.2128, 0.8279], ["Ga", 0.8215, 0.372, 0.3873], ["O", 0.9398, 0.3342, 0.6296], ["O", 0.1514, 0.0144, 0.6617], ["O", 0.4758, 0.7097, 0.4597], ["O", 0.9309, 0.8723, 0.5835], ["Ga", 0.0229, 0.0448, 0.2775], ["O", 0.5925, 0.7044, 0.7171], ["O", 0.149, 0.5119, 0.6716], ["O", 0.9752, 0.6434, 0.2902], ["Ga", 0.6028, 0.2516, 0.8127], ["O", 0.8411, 0.9598, 0.6758], ["O", 0.4537, 0.8667, 0.5429], ["O", 0.6799, 0.8384, 0.268], ["Ga", 0.4797, 0.913, 0.6154], ["O", 0.1044, 0.3708, 0.7756], ["O", 0.6685, 0.2847, 0.6361], ["O", 0.7433, 0.1965, 0.4152], ["Ga", 0.5532, 0.69, 0.6414], ["Ga", 0.3958, 0.5213, 0.4415], ["Ga", 0.2374, 0.9353, 0.6979], ["Ga", 0.0253, 0.9042, 0.5184], ["Ga", 0.4699, 0.407, 0.6867], ["Ga", 0.8181, 0.9383, 0.6003], ["O", 0.8836, 0.1141, 0.5773], ["O", 0.4274, 0.1909, 0.5485], ["O", 0.4548, 0.5185, 0.5241], ["Ga", 0.0117, 0.3542, 0.7052], ["O", 0.2027, 0.6415, 0.3518], ["O", 0.2004, 0.6279, 0.4705], ["Ga", 0.7697, 0.2101, 0.6035], ["O", 0.194, 0.9958, 0.5453], ["O", 0.7956, 0.6436, 0.9044], ["O", 0.4052, 0.508, 0.2614], ["O", 0.2691, 0.8826, 0.4718], ["O", 0.9105, 0.578, 0.5967], ["Ga", 0.9405, 0.697, 0.4195], ["Ga", 0.0521, 0.5469, 0.308], ["O", 0.938, 0.3736, 0.3368], ["Ga", 0.622, 0.5575, 0.4971], ["Ga", 0.6682, 0.0199, 0.8297], ["O", 0.1658, 0.0293, 0.3155], ["Ga", 0.0304, 0.0525, 0.6983], ["O", 0.6508, 0.0522, 0.6457], ["O", 0.6366, 0.8377, 0.8369], ["O", 0.9759, 0.4523, 0.5298], ["O", 0.9739, 0.6661, 0.8093], ["Ga", 0.984, 0.1921, 0.7986], ["Ga", 0.3276, 0.4203, 0.5735], ["O", 0.4155, 0.5946, 0.3682], ["O", 0.9624, 0.7266, 0.4949], ["Ga", 0.2668, 0.7659, 0.5248], ["Ga", 0.287, 0.4728, 0.7866], ["Ga", 0.5815, 0.8165, 0.5159], ["Ga", 0.4076, 0.9233, 0.3138], ["Ga", 0.3175, 0.0439, 0.802], ["Ga", 0.1087, 0.4375, 0.4905], ["O", 0.6939, 0.8671, 0.3706], ["O", 0.1446, 0.2368, 0.2635], ["O", 0.6126, 0.9586, 0.7557], ["O", 0.5389, 0.485, 0.4306], ["Ga", 0.8844, 0.712, 0.6199], ["Ga", 0.7915, 0.6059, 0.8339], ["Ga", 0.0035, 0.6518, 0.7351], ["O", 0.8459, 0.0783, 0.8459], ["O", 0.9703, 0.0337, 0.7694], ["O", 0.608, 0.1261, 0.8542], ["Ga", 0.2333, 0.7558, 0.4121], ["O", 0.3499, 0.444, 0.8523], ["O", 0.5025, 0.1613, 0.4545], ["O", 0.6952, 0.4517, 0.5173], ["Ga", 0.0684, 0.8217, 0.3108], ["O", 0.7124, 0.6763, 0.6362], ["Ga", 0.2798, 0.6712, 0.6965], ["Ga", 0.5083, 0.7754, 0.3897], ["O", 0.4354, 0.7639, 0.6583], ["Ga", 0.5115, 0.1505, 0.6816], ["O", 0.4057, 0.0777, 0.3495], ["O", 0.3943, 0.4087, 0.7529], ["Ga", 0.7986, 0.1495, 0.4795], ["O", 0.426, 0.5033, 0.6375], ["O", 0.4213, 0.7682, 0.2825], ["O", 0.9612, 0.8992, 0.8697], ["O", 0.9232, 0.7316, 0.6958], ["O", 0.3884, 0.2062, 0.2428], ["Ga", 0.7495, 0.0438, 0.7057], ["O", 0.1011, 0.8008, 0.3852], ["O", 0.983, 0.2461, 0.4744], ["O", 0.0817, 0.201, 0.3682], ["O", 0.4155, 0.866, 0.386], ["O", 0.382, 0.9967, 0.638], ["O", 0.3965, 0.0279, 0.74], ["Ga", 0.7407, 0.6787, 0.7151], ["Ga", 0.0623, 0.5229, 0.6007], ["O", 0.2263, 0.3877, 0.4567], ["Ga", 0.0404, 0.2856, 0.3134], ["O", 0.2393, 0.9172, 0.8603], ["O", 0.8655, 0.2023, 0.7408], ["Ga", 0.3235, 0.324, 0.2729], ["O", 0.0821, 0.991, 0.2162], ["O", 0.9759, 0.9887, 0.4657], ["O", 0.889, 0.5184, 0.4326], ["Ga", 0.5681, 0.4394, 0.3616], ["Ga", 0.1009, 0.1906, 0.4407], ["O", 0.1181, 0.2189, 0.8583], ["Ga", 0.0604, 0.8495, 0.8298], ["Ga", 0.46, 0.3906, 0.8213], ["O", 0.5997, 0.0473, 0.3176], ["Ga", 0.7982, 0.8678, 0.4434], ["Ga", 0.8363, 0.9056, 0.8247], ["O", 0.1453, 0.4643, 0.2776], ["H", 0.5041, 0.7849, 0.2641], ["H", 0.4993, 0.5457, 0.2766], ["H", 0.7265, 0.8564, 0.2334], ["H", 0.4558, 0.2107, 0.2684], ["H", 0.2059, 0.3038, 0.8658], ["H", 0.2565, 0.9496, 0.8977], ["H", 0.0838, 0.1608, 0.89], ["H", 0.8549, 0.7416, 0.9063]]}, "definitions": "The barrier for holes is the channel's valence edge less the insulator's, and that for electrons is the insulator's conduction edge less the channel's. By our own rule, the glass's valence edge passes over one filled level for every 20 anions, which in oxides usually puts it 0.2 to 0.7 eV under the highest, and with nitrogen can put it further. Its conduction edge passes over up to as many empty levels that are spread over fewer than ten atoms.", "run_times": ["r²SCAN and HSE06 on the channel in our DFT code, 2 runs (3 to 12 atoms): 24 to 45 s each on 16 vCPUs (AMD EPYC, Intel Xeon).", "melt, quench and vibrations of the glass with PET-MAD, 6 runs (125 atoms): 2,142 to 2,286 s each on 4 vCPUs (AMD EPYC).", "r²SCAN relaxation of the glass in our DFT code, 6 runs (125 atoms): 135 to 645 s each on 16 vCPUs (AMD EPYC, Intel Xeon).", "levels of the glass in our DFT code, once with HSE06 and twice with dielectric-dependent PBE0, 6 runs (125 atoms): 434 to 827 s each on 16 vCPUs (AMD EPYC).", "melt and quench of the film with PET-MAD, 16 runs (157 atoms): 2,646 to 3,785 s each on 4 vCPUs (AMD EPYC).", "relaxation of the sheet on the film with PET-MAD and D3, 16 runs (193 atoms): 417 to 870 s each on 4 vCPUs (AMD EPYC).", "r²SCAN+rVV10 relaxation of the stack in our DFT code, 15 runs (193 atoms): 83 to 254 s each on 16 vCPUs (AMD EPYC, Intel Xeon).", "r²SCAN+rVV10 relaxation of the stack in our DFT code, with no result as it stopped with an error, 2 runs: 199 to 214 s each on 16 vCPUs (AMD EPYC)."]}